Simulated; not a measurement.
{"formula": "Bi2MgRuO6", "space_group": "P2_1/c", "property": "infrared spectrum", "method": {"name": "r²SCAN, from the harmonic vibrations at Γ and the Born charges, with those charges from Berry phases, and with the electronic permittivity in HSE06", "program": "dft", "known_error": "In our tests of r²SCAN on 200 measured infrared and Raman lines of 41 crystals, half of the frequencies were within 1.6% and nine in ten within 7%, soft ones worst, but no intensity was compared with a measurement; none of those tests was on a magnet."}, "notes": ["In our tests HSE06's electronic permittivity was 5% below the measured one in MnO, and 7 to 25% below PBEsol+U's in four oxides.", "By symmetry, the optical modes are 12Ag + 12Bg, seen in Raman spectra alone; and 17Au + 16Bu, seen in infrared spectra alone.", "Only a few kinds of bond are examined in naming a mode's motion, so it may also stretch others.", "The lines are at their harmonic, transverse frequencies. Stability away from Γ wasn't calculated. Intensities are areas, averaged over directions and for a mole of the formula as it's written. A relative one has the largest as 100, and is null where symmetry forbids the line. Brackets give the direction of the field that is absorbed. Only the main shares of the kinetic energy are given.", "The values leave out spin–orbit coupling.", "The remaining notes are on the crystal's structure and ground state.", "The magnetic orders were compared without spin–orbit coupling, which is strong on Ru, and can change which is lowest.", "r²SCAN can choose the wrong magnetic order, or give one to a crystal that really has none."], "caution": "The crystal's structure or ground state is in some doubt; see the notes after the results.", "structure": {"cell": {"a": 5.468, "b": 5.739, "c": 9.504, "beta": 123.51}, "sites": [["Bi", "4e", 0.2276, 0.0661, 0.7281], ["Mg", "2a", 0, 0, 0], ["Ru", "2d", 0.5, 0, 0.5], ["O", "4e", 0.1582, 0.0337, 0.2541], ["O", "4e", 0.1995, 0.6807, 0.0216], ["O", "4e", 0.3568, 0.223, 0.0517]], "relaxed_in": "r²SCAN", "starting_structure": "a calculated one from the Alexandria database"}, "values": {"infrared_active_lines": 33, "strongest_line_cm-1": 106, "its_intensity_km_per_mol": 1240, "total_intensity_km_per_mol": 10659, "highest_polar_longitudinal_frequency_cm-1": 652, "lines": [{"frequency_cm-1": 64, "symmetry": "Au (∥ b)", "relative_intensity": 0, "raman_active": false, "kinetic_energy": "Bi 96%"}, {"frequency_cm-1": 73, "symmetry": "Ag", "relative_intensity": null, "raman_active": true, "kinetic_energy": "Bi 98%"}, {"frequency_cm-1": 76, "symmetry": "Bg", "relative_intensity": null, "raman_active": true, "kinetic_energy": "Bi 99%"}, {"frequency_cm-1": 80, "symmetry": "Au (∥ b)", "relative_intensity": 0, "raman_active": false, "kinetic_energy": "Bi 82%"}, {"frequency_cm-1": 93, "symmetry": "Bu (⊥ b)", "relative_intensity": 7, "raman_active": false, "kinetic_energy": "Bi 91%"}, {"frequency_cm-1": 103, "symmetry": "Ag", "relative_intensity": null, "raman_active": true, "kinetic_energy": "Bi 95%"}, {"frequency_cm-1": 106, "symmetry": "Bu (⊥ b)", "relative_intensity": 100, "raman_active": false, "kinetic_energy": "O 40%, Bi 34%, Ru 24%"}, {"frequency_cm-1": 109, "symmetry": "Ag", "relative_intensity": null, "raman_active": true, "kinetic_energy": "Bi 96%"}, {"frequency_cm-1": 112, "symmetry": "Bg", "relative_intensity": null, "raman_active": true, "kinetic_energy": "Bi 98%"}, {"frequency_cm-1": 126, "symmetry": "Au (∥ b)", "relative_intensity": 40, "raman_active": false, "kinetic_energy": "Ru 42%, Bi 29%, O 27%"}, {"frequency_cm-1": 134, "symmetry": "Bu (⊥ b)", "relative_intensity": 37, "raman_active": false, "kinetic_energy": "O 35%, Ru 35%, Bi 22%"}, {"frequency_cm-1": 143, "symmetry": "Bg", "relative_intensity": null, "raman_active": true, "kinetic_energy": "Bi 93%"}, {"frequency_cm-1": 166, "symmetry": "Au (∥ b)", "relative_intensity": 0, "raman_active": false, "kinetic_energy": "O 36%, Ru 32%, Mg 20%"}, {"frequency_cm-1": 166, "symmetry": "Bu (⊥ b)", "relative_intensity": 12, "raman_active": false, "kinetic_energy": "Ru 56%, O 24%"}, {"frequency_cm-1": 202, "symmetry": "Au (∥ b)", "relative_intensity": 0, "raman_active": false, "kinetic_energy": "Ru 77%, O 17%"}, {"frequency_cm-1": 221, "symmetry": "Ag", "relative_intensity": null, "raman_active": true, "kinetic_energy": "O 95%"}, {"frequency_cm-1": 221, "symmetry": "Bg", "relative_intensity": null, "raman_active": true, "kinetic_energy": "O 97%"}, {"frequency_cm-1": 254, "symmetry": "Bu (⊥ b)", "relative_intensity": 26, "raman_active": false, "kinetic_energy": "O 60%, Mg 34%"}, {"frequency_cm-1": 256, "symmetry": "Bg", "relative_intensity": null, "raman_active": true, "kinetic_energy": "O 95%"}, {"frequency_cm-1": 258, "symmetry": "Au (∥ b)", "relative_intensity": 9, "raman_active": false, "kinetic_energy": "Mg 64%, O 29%", "motion": "stretches Mg–O"}, {"frequency_cm-1": 264, "symmetry": "Ag", "relative_intensity": null, "raman_active": true, "kinetic_energy": "O 95%"}, {"frequency_cm-1": 268, "symmetry": "Bu (⊥ b)", "relative_intensity": 42, "raman_active": false, "kinetic_energy": "Mg 65%, O 32%", "motion": "stretches Mg–O"}, {"frequency_cm-1": 275, "symmetry": "Au (∥ b)", "relative_intensity": 19, "raman_active": false, "kinetic_energy": "Mg 55%, O 42%"}, {"frequency_cm-1": 292, "symmetry": "Bu (⊥ b)", "relative_intensity": 38, "raman_active": false, "kinetic_energy": "O 44%, Ru 38%, Mg 17%"}, {"frequency_cm-1": 304, "symmetry": "Ag", "relative_intensity": null, "raman_active": true, "kinetic_energy": "O 100%"}, {"frequency_cm-1": 308, "symmetry": "Au (∥ b)", "relative_intensity": 5, "raman_active": false, "kinetic_energy": "O 72%, Mg 21%"}, {"frequency_cm-1": 317, "symmetry": "Au (∥ b)", "relative_intensity": 67, "raman_active": false, "kinetic_energy": "O 78%, Ru 20%"}, {"frequency_cm-1": 322, "symmetry": "Ag", "relative_intensity": null, "raman_active": true, "kinetic_energy": "O 100%"}, {"frequency_cm-1": 327, "symmetry": "Bu (⊥ b)", "relative_intensity": 63, "raman_active": false, "kinetic_energy": "Mg 55%, O 41%"}, {"frequency_cm-1": 328, "symmetry": "Au (∥ b)", "relative_intensity": 7, "raman_active": false, "kinetic_energy": "O 73%, Mg 16%"}, {"frequency_cm-1": 331, "symmetry": "Bg", "relative_intensity": null, "raman_active": true, "kinetic_energy": "O 100%"}, {"frequency_cm-1": 334, "symmetry": "Bu (⊥ b)", "relative_intensity": 12, "raman_active": false, "kinetic_energy": "O 81%"}, {"frequency_cm-1": 336, "symmetry": "Au (∥ b)", "relative_intensity": 25, "raman_active": false, "kinetic_energy": "O 66%, Ru 27%"}, {"frequency_cm-1": 344, "symmetry": "Bg", "relative_intensity": null, "raman_active": true, "kinetic_energy": "O 99%"}, {"frequency_cm-1": 357, "symmetry": "Bu (⊥ b)", "relative_intensity": 41, "raman_active": false, "kinetic_energy": "O 58%, Ru 34%"}, {"frequency_cm-1": 364, "symmetry": "Au (∥ b)", "relative_intensity": 24, "raman_active": false, "kinetic_energy": "Mg 77%, O 18%", "motion": "stretches Mg–O"}, {"frequency_cm-1": 367, "symmetry": "Bg", "relative_intensity": null, "raman_active": true, "kinetic_energy": "O 99%"}, {"frequency_cm-1": 373, "symmetry": "Bu (⊥ b)", "relative_intensity": 2, "raman_active": false, "kinetic_energy": "Mg 64%, O 26%", "motion": "stretches Mg–O"}, {"frequency_cm-1": 380, "symmetry": "Ag", "relative_intensity": null, "raman_active": true, "kinetic_energy": "O 100%"}, {"frequency_cm-1": 391, "symmetry": "Au (∥ b)", "relative_intensity": 5, "raman_active": false, "kinetic_energy": "O 86%"}, {"frequency_cm-1": 400, "symmetry": "Bu (⊥ b)", "relative_intensity": 64, "raman_active": false, "kinetic_energy": "O 65%, Mg 20%"}, {"frequency_cm-1": 407, "symmetry": "Ag", "relative_intensity": null, "raman_active": true, "kinetic_energy": "O 100%"}, {"frequency_cm-1": 461, "symmetry": "Bu (⊥ b)", "relative_intensity": 39, "raman_active": false, "kinetic_energy": "O 93%"}, {"frequency_cm-1": 464, "symmetry": "Au (∥ b)", "relative_intensity": 0, "raman_active": false, "kinetic_energy": "O 77%, Mg 16%", "motion": "stretches Mg–O"}, {"frequency_cm-1": 466, "symmetry": "Bg", "relative_intensity": null, "raman_active": true, "kinetic_energy": "O 100%"}, {"frequency_cm-1": 499, "symmetry": "Bu (⊥ b)", "relative_intensity": 30, "raman_active": false, "kinetic_energy": "O 90%", "motion": "stretches Ru–O"}, {"frequency_cm-1": 505, "symmetry": "Ag", "relative_intensity": null, "raman_active": true, "kinetic_energy": "O 100%", "motion": "stretches Ru–O and Mg–O"}, {"frequency_cm-1": 506, "symmetry": "Bg", "relative_intensity": null, "raman_active": true, "kinetic_energy": "O 100%", "motion": "stretches Ru–O"}, {"frequency_cm-1": 514, "symmetry": "Au (∥ b)", "relative_intensity": 51, "raman_active": false, "kinetic_energy": "O 82%", "motion": "stretches Ru–O"}, {"frequency_cm-1": 519, "symmetry": "Bu (⊥ b)", "relative_intensity": 42, "raman_active": false, "kinetic_energy": "O 86%", "motion": "stretches Ru–O"}, {"frequency_cm-1": 528, "symmetry": "Au (∥ b)", "relative_intensity": 6, "raman_active": false, "kinetic_energy": "O 88%", "motion": "stretches Ru–O"}, {"frequency_cm-1": 530, "symmetry": "Ag", "relative_intensity": null, "raman_active": true, "kinetic_energy": "O 100%", "motion": "stretches Ru–O"}, {"frequency_cm-1": 548, "symmetry": "Bu (⊥ b)", "relative_intensity": 20, "raman_active": false, "kinetic_energy": "O 90%", "motion": "stretches Ru–O and Mg–O"}, {"frequency_cm-1": 564, "symmetry": "Au (∥ b)", "relative_intensity": 26, "raman_active": false, "kinetic_energy": "O 86%", "motion": "stretches Ru–O"}, {"frequency_cm-1": 585, "symmetry": "Bg", "relative_intensity": null, "raman_active": true, "kinetic_energy": "O 100%", "motion": "stretches Ru–O"}, {"frequency_cm-1": 623, "symmetry": "Bg", "relative_intensity": null, "raman_active": true, "kinetic_energy": "O 100%", "motion": "stretches Ru–O and Mg–O"}, {"frequency_cm-1": 646, "symmetry": "Ag", "relative_intensity": null, "raman_active": true, "kinetic_energy": "O 100%", "motion": "stretches Ru–O and Mg–O"}]}, "ground_state": {"method": "r²SCAN", "program": "dft", "energy_above_hull_meV_per_atom": 24, "magnetic_order": "antiferromagnetic"}, "notes_on_the_results": {"notes": ["The Born charges, as means over directions and each element's atoms, are 4.75 for Bi, 2.65 for Mg, 4.07 for Ru and −2.70 for O. A line's dipole needn't follow from the mean Born charges, since their principal values run from 2.48 to 6.18 for Ru and from −4.13 to −1.71 for O.", "The remaining notes are on the crystal's structure and ground state.", "The ground state's band edges weren't searched for again with spin–orbit coupling, so its gap with that may be too wide.", "Without a U, the gap in r²SCAN of a compound with moments on an open d shell can be several times too narrow."]}, "run_times": {"this_property": ["r²SCAN finite-difference Γ-point phonons with their ground state (40 atoms, 48 k-points, spin-polarised): 32 min on 16 vCPUs (Intel Xeon).", "r²SCAN single point with Berry-phase polarisation, 31 runs (40 atoms, 112 k-points, spin-polarised): 30 s to 6.2 min each on 16 vCPUs, summing to 1.8 h.", "HSE06 single point (40 atoms, 16 k-points, spin-polarised): 2.9 min on 16 vCPUs (Intel Xeon).", "HSE06 DFPT permittivity and Born charges with their ground state (40 atoms, 16 k-points, further k-points of its own for the field's response, spin-polarised): 18 min on 32 vCPUs (AMD EPYC).", "Together these used 48 vCPU-hours."]}}